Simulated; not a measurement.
{"formula": "LiTl2GeCl5", "space_group": "Cmc2_1", "property": "Bader charges", "method": {"name": "r²SCAN+rVV10, with Bader's analysis of the density", "program": "our DFT code", "known_error": "In our tests on over 100 crystals, our DFT code's and VASP's mean charges of an element differed by 0.01 e in the median, and by about 0.3 e at most, in perchlorates, where our DFT code's match a calculation with all the electrons."}, "notes": ["Sites are numbered by element in the order of the structure's list, and are given only where an element's atoms differ by 0.05 e or more.", "A Bader charge is not an oxidation state: in a salt it's usually smaller, and in an alloy it also counts how the atoms share the space.", "Our own script averages the atoms' charges, and gives any maximum of the density on a bond between two like atoms of a non-metal or metalloid to those atoms.", "The values leave out spin–orbit coupling.", "The remaining notes are on the crystal's structure and ground state.", "Without spin–orbit coupling, the gap in r²SCAN+rVV10 of a halide of Tl or Pb is typically about 10% too narrow."], "values": {"mean_charges_e": {"Li": 0.9, "Tl": 0.75, "Ge": 1.16, "Cl": -0.71}, "charges_of_unlike_sites_e": {"Cl1": -0.75, "Cl2": -0.65, "Cl3": -0.7, "Cl4": -0.65, "Cl5": -0.82}, "mean_basin_volumes_Å3": {"Li": 3.7, "Tl": 29.8, "Ge": 16.9, "Cl": 31.1}}, "structure": {"cell": {"a": 4.023, "b": 18.297, "c": 12.808}, "sites": [["Li", "4a", 0, 0.0601, 0], ["Tl", "4a", 0, 0.3725, 0.1627], ["Tl", "4a", 0, 0.4031, 0.7714], ["Ge", "4a", 0, 0.285, 0.4415], ["Cl", "4a", 0, 0.0019, 0.6576], ["Cl", "4a", 0, 0.1552, 0.4654], ["Cl", "4a", 0, 0.1869, 0.0808], ["Cl", "4a", 0, 0.2249, 0.8044], ["Cl", "4a", 0, 0.4507, 0.4066]], "relaxed_in": "r²SCAN+rVV10", "starting_structure": "a calculated one from the Alexandria database"}, "ground_state": {"method": "r²SCAN+rVV10", "program": "our DFT code", "energy_above_hull_meV_per_atom": 41, "magnetic_order": "none"}, "run_times": {"this_property": ["Our DFT code, r²SCAN+rVV10 single point with Bader charges (18 atoms, 80 k-points): 27 s on 16 vCPUs (Intel Xeon)."]}}